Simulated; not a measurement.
{"formula": "SrCu2Sb2O4Se2", "space_group": "I4/mmm", "property": "band gap", "method": {"name": "HSE06, without phonons or spin–orbit coupling, but for the values that name the coupling", "program": "dft", "known_error": "In our tests HSE06 closed several narrow gaps, of up to 0.3 eV, and an optical one of 0.75 eV. A zero can also be false where the real crystal has a lower symmetry."}, "notes": ["The calculation keeps the crystal's symmetry, so it could miss a gap that needs orbitals or charges to order, or atoms to pair."], "structure": {"cell": {"a": 3.765, "c": 26.177}, "sites": [["Sr", "2a", 0, 0, 0], ["Cu", "4d", 0, 0.5, 0.25], ["Sb", "4e", 0, 0, 0.4018], ["O", "8g", 0, 0.5, 0.064], ["Se", "4e", 0, 0, 0.1919]], "relaxed_in": "r²SCAN+rVV10", "starting_structure": "a calculated one from the Alexandria database"}, "values": {"band_gap_eV": 0.0, "band_gap_with_spin_orbit_eV": 0.0}, "ground_state": {"method": "r²SCAN+rVV10", "program": "dft", "energy_above_hull_meV_per_atom": 105, "band_gap_eV": 0.0, "band_gap_with_spin_orbit_eV": 0.0, "magnetic_order": "none"}, "notes_on_the_results": {"notes": ["When HSE06 is made self-consistent with spin–orbit coupling, there is still no gap."]}, "run_times": {"this_property": ["HSE06 single point with band energies (11 atoms, 81 k-points, bands at 7 k-points): 39 s on 16 vCPUs (AMD EPYC).", "HSE06 single point (11 atoms, 81 k-points): 49 s on 16 vCPUs (Intel Xeon).", "r²SCAN+SOC single point with band energies (11 atoms, 243 k-points, with a search for the band edges over many further k-points): 39 s on 16 vCPUs (Intel Xeon).", "HSE06+SOC single point with band energies (11 atoms, 81 k-points, bands at 2 k-points): 3.5 min on 32 vCPUs (Intel Xeon).", "r²SCAN single point, 2 runs (11 atoms): 6 s (49 k-points) and 19 s (484 k-points) on 4 vCPUs (Intel Xeon).", "r²SCAN single point with band energies (11 atoms, 256 k-points, bands at 152 k-points): 18 s on 16 vCPUs (Intel Xeon).", "Together these used 2.5 vCPU-hours."]}}